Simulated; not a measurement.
{"formula": "ScRh6As4", "space_group": "P-6m2", "property": "optical response and colour of a metal", "method": {"name": "r²SCAN", "program": "dft", "known_error": "In our tests on 21 metals, its reflectance near 633 nm missed the measured one by 4 percentage points in the median, but by 19 to 28 in copper, TiN and AuAl₂, and in an earlier test by 38 in VN."}, "notes": ["The spectrum is that of independent particles, without local fields or spin–orbit coupling. The free electrons' damping isn't calculated, but taken as 0.1 eV. The transitions between bands are smeared by 0.1 eV, and their lifetimes, which would smooth peaks and dips, are left out.", "A reflectance is a flat surface's at normal incidence, and the colour is that of its mirror reflection in daylight. They and ε are means over polarisations. The film is free-standing and has that mean ε, and the sunlight is AM1.5G. The sphere is far smaller than the wavelength, and a value for a range is a mean over photon energy.", "The lowest plasmon is taken as the first energy at which ε₁ rises through zero with an ε₂ under 2, or under 5 if that zero is sharp. The strongest peak of energy loss can lie far higher. Over 8 eV ε₁ often grazes zero, so the plasmon can be many eV wide, and another zero could have counted. Its energy hasn't been tested against measurement."], "values": {"unscreened_plasma_energy_of_free_electrons_eV": 2.53, "least_unscreened_plasma_energy_over_polarisations_eV": 2.46, "polarisation_of_plasmon_and_onset": "none, as they are those of the mean ε", "lowest_plasmon_eV": 21.3, "interband_onset_eV": null, "reflectance_percent": {"450 nm": 49, "550 nm": 50, "633 nm": 50, "650 nm": 49}, "permittivity_at_633_nm": {"ε1": 11, "ε2": 22}, "interband_ε2": {"0.5 eV": 45, "0.75 eV": 30, "1 eV": 21, "1.25 eV": 23, "1.5 eV": 21, "2 eV": 22, "3 eV": 16, "5 eV": 8.8}, "colour_CIELAB": {"L*": 76, "a*": 0, "b*": 2, "C*": 2}, "sunlight_absorbed_by_an_opaque_piece_percent": 49, "daylight_through_a_10_nm_film_percent": 21, "width_of_hyperbolic_range_eV": 0.0, "absorption_of_a_small_sphere_in_water_um2_per_um3": {"400 to 700 nm": 12, "700 to 1350 nm": 4.6}, "mean_interband_ε2_from_800_to_2500_nm": 26}, "structure": {"cell": {"a": 7.211, "c": 3.718}, "sites": [["Sc", "1a", 0, 0, 0], ["Rh", "3j", 0.5335, 0.4665, 0], ["Rh", "3k", 0.1936, 0.8064, 0.5], ["As", "1c", "1/3", "2/3", 0], ["As", "3k", 0.8129, 0.1871, 0.5]], "relaxed_in": "r²SCAN", "starting_structure": "a calculated one, made by putting other elements into a structure from the Materials Project or the Crystallography Open Database and relaxing it with the learned potential PET-OMat"}, "ground_state": {"method": "r²SCAN", "program": "dft", "energy_above_hull_meV_per_atom": 28, "magnetic_order": "none"}, "notes_on_the_results": {"notes": ["The free electrons' plasma energy is 2.53 eV (2.5 across c and 2.7 along c). The mean ε₁ first rises through zero at 0.81 eV, but with an ε₂ of 26 that is too damped to count as a plasmon. The lowest zero that is sharp, or has little loss, is the plasmon at 21.30 eV.", "The mean ε₂ of the transitions between bands is already over 1 at 0.3 eV, the lowest energy that is looked at, so no onset is given. A clear window, in which it stays under 1 just above the plasmon, is looked for only where the plasmon lies under 5 eV.", "The absorption of a small sphere of it in water has no strong, clear peak between 0.5 and 5 eV, but rises to 56 μm² per μm³ by 5 eV. The sphere's plasmon needs ε₁ near −3.5 and a small ε₂.", "From 5.85 eV to 6.52 eV, ε₁ is negative for one polarisation and positive for another, and that is the widest of several such stretches. But to count as hyperbolic it has to be larger in size than ε₂ in both, and no such range is 0.05 eV wide. Within that stretch it comes nearest at 6.40 eV, where ε is −0.91 + 6.7i across c and 1.5 + 8.6i along c."]}, "run_times": {"this_property": ["r²SCAN single point with independent-particle optics (11 atoms, 432 k-points, 175 bands, k·p interpolation between the k-points): 2.6 min on 4 vCPUs (AMD EPYC)."]}}